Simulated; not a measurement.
{"formula": "HfTiNbPt", "space_group": "P4mm", "property": "electric field gradients and quadrupole couplings", "method": {"name": "r²SCAN", "program": "dft", "known_error": "These runs use's own PAW data, which differ from the ground state's."}, "notes": ["The gradients are for atoms at rest. Vzz is the tensor's principal value of largest size. A coupling is the size of eQVzz/h, for the isotope's tabulated quadrupole moment Q (Stone, IAEA, INDC(NDS)-0833, 2021).", "Spin–orbit coupling is left out, which can move the gradients at and beside Hf and Pt. In our tests it moved some heavy elements' by next to nothing, and Bi's in Bi₂Se₃ by over half.", "We haven't compared a gradient at Pt with measurement, so the known error doesn't cover it."], "caution": "Some of these results are doubtful; see the notes after them.", "values": {"sites": {"Hf": {"Vzz_1e21_V_per_m2": 6.87, "asymmetry": 0.0, "isotope": "177Hf", "quadrupole_coupling_size_MHz": 560, "highest_NQR_line_MHz": 120}, "Ti": {"Vzz_1e21_V_per_m2": 1.4, "asymmetry": 0.0, "isotope": "49Ti", "quadrupole_coupling_size_MHz": 8.34, "highest_NQR_line_MHz": 1.79}, "Nb": {"Vzz_1e21_V_per_m2": 7.99, "asymmetry": 0.0, "isotope": "93Nb", "quadrupole_coupling_size_MHz": 61.8, "highest_NQR_line_MHz": 10.3}, "Pt": {"Vzz_1e21_V_per_m2": -30.2, "asymmetry": 0.0, "Vzz_axis": "along c (towards a neighbouring Nb)"}}}, "structure": {"cell": {"a": 3.282, "c": 6.536}, "sites": [["Hf", "1a", 0, 0, 0], ["Ti", "1a", 0, 0, 0.4903], ["Nb", "1b", 0.5, 0.5, 0.7292], ["Pt", "1b", 0.5, 0.5, 0.25]], "relaxed_in": "r²SCAN", "starting_structure": "a calculated one from the Alexandria database"}, "ground_state": {"method": "r²SCAN", "program": "dft", "energy_above_hull_meV_per_atom": 108, "magnetic_order": "none"}, "notes_on_the_results": {"notes": ["By Löwdin's projections in the DFT code, Pt's d orbitals hold 8.93 electrons, and dxy + dx²−y² − (dxz + dyz)/2 − dz² is +0.06, with z along the axis of Vzz. These counts move charge from anions to cations, so they compare only between sites with like neighbours, and to about 0.03 electron. A positive imbalance makes Vzz more positive, but uneven p orbitals, which aren't counted, often outweigh it.", "The gradient at Pt is what is left of large parts that cancel.", "At Hf, Ti and Nb, a coarser mesh of k-points may change the gradient by up to a quarter, or by 0.04 × 10²¹ V/m² where it is small."]}, "run_times": {"this_property": ["r²SCAN single point with electric field gradients (4 atoms, 13,824 k-points): 3.7 min on 4 vCPUs (Intel Xeon).", "r²SCAN single point with electric field gradients on a coarser k-mesh as a check (4 atoms, 5,600 k-points): 76 s on 4 vCPUs (Intel Xeon).", "r²SCAN single point (4 atoms, 2,744 k-points): 47 s on 4 vCPUs (Intel Xeon).", "Together these used 23 vCPU-minutes."]}}